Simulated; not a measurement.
{"formula": "Tl2AgF6", "space_group": "P4_2/mnm", "property": "electric field gradients and quadrupole couplings", "method": {"name": "r²SCAN", "program": "dft", "known_error": "In our tests on 74 crystals, 83 quadrupole couplings of various elements lay typically 10% from the measured ones, and within 25% four times in five, though small ones can be far off."}, "notes": ["The gradients are for atoms at rest. Vzz is the tensor's principal value of largest size. A site's number counts its element's sites in the structure's order.", "Spin–orbit coupling is left out, which can move the gradients at and beside Tl. In our tests it moved some heavy elements' by next to nothing, and Bi's in Bi₂Se₃ by over half.", "We haven't compared a gradient at Tl with measurement, so the known error doesn't cover it."], "caution": "Some of these results are doubtful; see the notes after them.", "values": {"sites": {"Tl": {"Vzz_1e21_V_per_m2": 10.1, "asymmetry": 0.0}, "Ag": {"Vzz_1e21_V_per_m2": 2.45, "asymmetry": 0.29, "Vzz_axis": "at right angles to c"}, "F1": {"Vzz_1e21_V_per_m2": -9.39, "asymmetry": 0.4}, "F2": {"Vzz_1e21_V_per_m2": 11.4, "asymmetry": 0.66}}}, "structure": {"cell": {"a": 5.289, "c": 10.939}, "sites": [["Tl", "4e", 0, 0, 0.3341], ["Ag", "2a", 0, 0, 0], ["F", "4f", 0.3127, 0.3127, 0], ["F", "8j", 0.2986, 0.2986, 0.3215]], "relaxed_in": "r²SCAN", "starting_structure": "a calculated one from the Alexandria database"}, "ground_state": {"method": "r²SCAN", "program": "dft", "energy_above_hull_meV_per_atom": 82, "magnetic_order": "none"}, "notes_on_the_results": {"notes": ["By Löwdin's projections, Ag's d orbitals hold 9.90 electrons, and dxy + dx²−y² − (dxz + dyz)/2 − dz² is −0.04, with z along the axis of Vzz. These counts move charge from anions to cations, so they compare only between sites with like neighbours, and to about 0.03 electron. A positive imbalance makes Vzz more positive, but uneven p orbitals, which aren't counted, often outweigh it.", "At Tl, F1 and F2, a coarser mesh of k-points may change the gradient by up to a quarter, or by 0.04 × 10²¹ V/m² where it is small.", "The remaining notes are on the crystal's structure and ground state.", "In our runs, under 1% of the halogen-rich crystals that began from a measured structure were metals without moments. So the real crystal may distort, split its valences or take moments, and have a gap, though HSE06 seldom opened one in such a metal's own structure."]}, "run_times": {"this_property": ["r²SCAN single point with electric field gradients (18 atoms, 576 k-points): 25 s on 16 vCPUs (Intel Xeon).", "r²SCAN single point with electric field gradients (18 atoms, 294 k-points): 28 s on 4 vCPUs (Intel Xeon).", "r²SCAN single point (18 atoms, 294 k-points): 44 s on 4 vCPUs (Intel Xeon).", "Together these used 11 vCPU-minutes."]}}